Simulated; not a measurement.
{"formula": "Cu9S8", "space_group": "Fm-3m", "property": "electric field gradients and quadrupole couplings", "method": {"name": "r²SCAN", "program": "dft", "known_error": "In our tests on 74 crystals, 83 quadrupole couplings of various elements lay typically 10% from the measured ones, and within 25% four times in five, though small ones can be far off."}, "notes": ["The gradients are for atoms at rest. Vzz is the tensor's principal value of largest size. A coupling is the size of eQVzz/h, for the isotope's tabulated quadrupole moment Q (Stone, IAEA, INDC(NDS)-0833, 2021). A site's number counts its element's sites in the structure's order."], "caution": "Some of these results are doubtful; see the notes after them.", "values": {"sites": {"Cu1": {"Vzz_1e21_V_per_m2": 0.0}, "Cu2": {"Vzz_1e21_V_per_m2": -1.42, "asymmetry": 0.0, "Vzz_axis": "along ⟨111⟩ (towards a neighbouring S)", "isotope": "63Cu", "quadrupole_coupling_size_MHz": 7.57, "highest_NQR_line_MHz": 3.78}, "S1": {"Vzz_1e21_V_per_m2": 0.0}, "S2": {"Vzz_1e21_V_per_m2": 3.58, "asymmetry": 0.0, "isotope": "33S", "quadrupole_coupling_size_MHz": 6.0, "highest_NQR_line_MHz": 3.0}}}, "structure": {"cell": {"a": 10.4}, "sites": [["Cu", "4a", 0, 0, 0], ["Cu", "32f", 0.3711, 0.3711, 0.3711], ["S", "8c", 0.25, 0.25, 0.25], ["S", "24e", 0.2441, 0, 0]], "relaxed_in": "r²SCAN", "starting_structure": "a calculated one from the Open Quantum Materials Database"}, "ground_state": {"method": "r²SCAN", "program": "dft", "energy_above_hull_meV_per_atom": 61, "magnetic_order": "none"}, "notes_on_the_results": {"notes": ["At Cu2, a coarser mesh of k-points changes the gradient by 9%.", "By Löwdin's projections, Cu2's d orbitals hold 9.63 electrons, and dxy + dx²−y² − (dxz + dyz)/2 − dz² is +0.01, with z along the axis of Vzz. These counts move charge from anions to cations, so they compare only between sites with like neighbours, and to about 0.03 electron. A positive imbalance makes Vzz more positive, but uneven p orbitals, which aren't counted, often outweigh it.", "At S2, a coarser mesh of k-points may change the gradient by up to a quarter, or by 0.04 × 10²¹ V/m² where it is small.", "The remaining notes are on the crystal's structure and ground state.", "Another structure of this formula, one built by analogy with a form of Cu₉Se₈, in space group R3m, lies 47 meV per atom below the crystal."]}, "run_times": {"this_property": ["r²SCAN single point with electric field gradients (17 atoms, 9×9×9 k-mesh): 8 s on 16 vCPUs (Intel Xeon).", "r²SCAN single point with electric field gradients (17 atoms, 7×7×7 k-mesh): 14 s on 4 vCPUs (Intel Xeon).", "r²SCAN single point (17 atoms, 7×7×7 k-mesh): 33 s on 4 vCPUs (Intel Xeon).", "Together these used 5.3 vCPU-minutes."]}}